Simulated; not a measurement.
{"formula": "Cs3YF6", "space_group": "P2_1/c", "property": "Bader charges", "method": {"name": "r²SCAN, with Bader's analysis of the density", "program": "our DFT code", "known_error": "In our tests on over 100 crystals, our DFT code's and VASP's mean charges of an element differed by 0.01 e in the median, and by about 0.3 e at most, in perchlorates, where our DFT code's match a calculation with all the electrons."}, "notes": ["A Bader charge is not an oxidation state: in a salt it's usually smaller, and in an alloy it also counts how the atoms share the space.", "Our own script averages the atoms' charges, and gives any maximum of the density on a bond between two like atoms of a non-metal or metalloid to those atoms.", "The remaining notes are on the crystal's structure and ground state.", "The gap of a halide in r²SCAN is typically 25 to 35% too narrow, by our tests."], "caution": "The crystal's structure or ground state is in some doubt; see the notes after the results.", "values": {"mean_charges_e": {"Cs": 0.92, "Y": 2.36, "F": -0.85}, "mean_basin_volumes_Å3": {"Cs": 37.2, "Y": 12.3, "F": 18.7}}, "structure": {"cell": {"a": 6.886, "b": 7.093, "c": 11.937, "beta": 125.22}, "sites": [["Cs", "2a", 0, 0, 0], ["Cs", "4e", 0.2348, 0.0411, 0.748], ["Y", "2d", 0.5, 0, 0.5], ["F", "4e", 0.2064, 0.1752, 0.4594], ["F", "4e", 0.2683, 0.7537, 0.4366], ["F", "4e", 0.3857, 0.0479, 0.29]], "relaxed_in": "r²SCAN", "starting_structure": "a calculated one from the Open Quantum Materials Database"}, "ground_state": {"method": "r²SCAN", "program": "our DFT code", "energy_above_hull_meV_per_atom": 7, "magnetic_order": "none"}, "notes_on_the_results": {"notes": ["The remaining notes are on the crystal's structure and ground state.", "The crystal lies 7 meV per atom above another structure of this formula, one built by analogy with a form of Cs₃ErCl₆, in space group C2/c."]}, "run_times": {"this_property": ["Our DFT code, r²SCAN single point with Bader charges (20 atoms, 90 k-points): 7 s on 16 vCPUs (AMD EPYC)."]}}